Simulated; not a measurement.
{"formula": "SrZnTi2O6", "space_group": "C2/c", "property": "relaxed structure and formation energy", "method": {"name": "r²SCAN", "program": "dft", "known_error": "On oxides and halides in our tests, it missed measured formation enthalpies by 0.07 eV per atom and volumes by 1% on average. Its competing phases and elements may have used any of our builds. Put on one zero, their energies agreed within 0.13 meV per atom in nine of ten, but about one magnetic run in fifty ended in another state."}, "notes": ["A learned potential took the relaxation's first steps, and DFT finished it. No distortion of lower symmetry was looked for, except any that an order of spins or orbitals brings, so the crystal may be unstable against one.", "The hull is built from a list of measured and predicted phases of these elements, in the same method. Most of those were relaxed by a learned potential and then loosely by DFT, which in a few left the potential's cell as it was.", "In our tests the cohesive energies of 22 transition metals missed by 0.4 eV per atom on average, and a compound carries its elements' errors in proportion.", "A label such as O1 counts that element's sites, in the structure's order.", "The formation energy is relative to fcc Sr (ferromagnetic in r²SCAN, unlike the real metal; the moments lower that metal by about 8 meV per Sr atom), hcp Zn, ω-Ti (lower in r²SCAN than its usual form) and O₂ molecules.", "Our list of phases has no other structure of this formula, so none was compared.", "In a wide-gap oxide of Ti, V, Nb, Ta, Mo or W, the gap in r²SCAN is typically 0 to 15% below the measured edge of absorption, by our tests."], "structure": {"cell": {"a": 9.247, "b": 11.028, "c": 6.262, "beta": 114.74}, "sites": [["Sr", "4e", 0, 0.1061, 0.25], ["Zn", "4e", 0, 0.7973, 0.25], ["Ti", "8f", 0.146, 0.4212, 0.1734], ["O", "8f", 0.0958, 0.2713, 0.06], ["O", "8f", 0.1181, 0.4558, 0.4535], ["O", "8f", 0.1379, 0.0808, 0.6889]], "relaxed_in": "r²SCAN", "before_relaxation": {"source": "a calculated one from the Alexandria database", "space_group": "C2/c", "cell": {"a": 9.386, "b": 11.151, "c": 6.321, "beta": 114.69}, "sites": [["Sr", "4e", 0, 0.1057, 0.25], ["Zn", "4e", 0, 0.7971, 0.25], ["Ti", "8f", 0.1464, 0.4214, 0.1738], ["O", "8f", 0.0942, 0.2717, 0.0616], ["O", "8f", 0.1185, 0.4578, 0.4523], ["O", "8f", 0.1385, 0.0808, 0.6887]]}}, "values": {"formation_energy_eV_per_atom": -2.989, "energy_above_hull_meV_per_atom": 69, "cohesive_energy_eV_per_atom": 5.96, "band_gap_eV": 3.75, "gap_is_direct": false, "least_direct_gap_eV": 3.77, "density_g_per_cm3": 3.95, "volume_Å3_per_atom": 14.5, "magnetic_order": "none", "dimensions_of_bonding": 3, "is_polar": false, "nearest_neighbours_Å": {"Ti–O": 1.78, "Zn–O": 1.92, "Sr–O": 2.51}, "neighbours": {"Sr": "6 O (2 at 2.51, 2 at 2.53 and 2 at 2.54 Å) [2 more O at 3.30 Å]", "Zn": "4 O (2 at 1.92 and 2 at 2.00 Å) [ZnO₄, with angles of 95, 98, 113 and 134°]", "Ti": "5 O (4 at 1.78 to 1.92 and 1 at 2.26 Å) [TiO₅ trigonal bipyramid]", "O1": "1 Ti at 1.78 Å, 1 Zn at 1.92 Å (Ti–O–Zn 135°) and 1 Sr at 2.53 Å", "O2": "3 Ti (1 at 1.87, 1 at 1.92 and 1 at 2.26 Å, the nearest two 142° apart)", "O3": "1 Ti at 1.81 Å, 1 Zn at 2.00 Å (Ti–O–Zn 126°) and 2 Sr at 2.51 and 2.54 Å"}, "shortest_distances_of_other_pairs_Å": {"Ti–Ti": 3.18, "Sr–Zn": 3.31, "Zn–Ti": 3.39, "Sr–Ti": 3.71, "Sr–Sr": 3.91}, "lowest_mixture_of_other_formulas": [{"formula": "SrTiO3", "space_group": "I4/mcm", "share_of_atoms": 0.5, "formation_energy_eV_per_atom": -3.454, "structure_is_from": "the Materials Project"}, {"formula": "Zn2Ti3O8", "space_group": "P4_332", "share_of_atoms": 0.433, "formation_energy_eV_per_atom": -2.822, "structure_is_from": "the Materials Project"}, {"formula": "ZnO", "space_group": "P6_3mc", "share_of_atoms": 0.067, "formation_energy_eV_per_atom": -1.636, "structure_is_from": "the Materials Project"}], "energy_above_that_mixture_meV_per_atom": 69}, "notes_on_the_results": {"notes": ["Through its 6 O, Sr shares edges with 2 Sr and 3 Zn, and corners with 6 Ti. Through its 4 O, Zn shares edges with 3 Sr, and corners with 4 Ti. Through its 5 O, Ti shares edges with 2 Ti, and corners with 3 Sr, 2 Zn and 2 Ti (Ti–O–Ti 142°).", "No moments survive from a start with parallel spins.", "The band gap is indirect, from the zone-boundary point k = (0, 1, 0) to a point near k = (0.11, 1, 0.14). At their nearest, the two edges' k-points lie 0.21 Å⁻¹ apart. The least direct gap lies at a point near k = (0.01, 1, −0.07). Here k is in the reciprocal axes of the conventional cell."]}, "run_times": {"relaxation_and_ground_state": ["The learned potential PET-MAD, first guess at the structure, which DFT may not use (20 atoms): 15 s on 4 vCPUs (AMD EPYC).", "r²SCAN single point (20 atoms, 36 k-points, spin-polarised): 24 s on 4 vCPUs (AMD EPYC).", "r²SCAN single point (20 atoms, 144 k-points): 13 s on 16 vCPUs (AMD EPYC).", "r²SCAN relaxation (20 atoms, 36 k-points, 5 steps): 10 s on 16 vCPUs (AMD EPYC).", "r²SCAN single point with band energies, 2 runs (20 atoms, 36 k-points): 9 s (bands at 46 k-points) and 13 s (bands at 89 k-points) on 16 vCPUs (AMD EPYC).", "Together these used 15 vCPU-minutes."]}}